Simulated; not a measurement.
{"formula": "FeAuCl5", "space_group": "P-1", "property": "Mössbauer parameters", "of": {"nucleus": "197Au"}, "method": {"name": "r²SCAN+rVV10", "program": "dft", "known_error": "Those of linear gold(I) were 11 to 38% too small, and those of square-planar gold(III) up to 1.9 mm/s off, most of all where the measured one is near zero. These runs use the DFT code's usual PAW data, as the ground state did."}, "notes": ["The hyperfine field rests on the calculated magnetic order, leaves out its orbital and dipolar parts, which can be as large, and isn't given as a value. It has hardly been tested at this nucleus, and may be several times off.", "Spin–orbit coupling is left out, which can move the gradients at and beside Au. In our tests it moved some heavy elements' by next to nothing, and Bi's in Bi₂Se₃ by over half.", "The gradients are those of the magnetic state, whose order, uneven filling of the orbitals or slight distortion can give a site a gradient or an asymmetry that the structure's symmetry forbids.", "The line was fitted to shifts from −1.47 to +2.45 mm/s, so one outside that range may be further off.", "The remaining notes are on the crystal's structure and ground state.", "r²SCAN+U+rVV10 can choose the wrong magnetic order, or give one to a crystal that really has none."], "caution": "The crystal's structure or ground state is in some doubt; see the notes after the results.", "structure": {"cell": {"a": 6.552, "b": 6.91, "c": 8.925, "alpha": 74.87, "beta": 70.07, "gamma": 82.51}, "sites": [["Fe", "2i", 0.4584, 0.1996, 0.2358], ["Au", "1a", 0, 0, 0], ["Au", "1g", 0, 0.5, 0.5], ["Cl", "2i", 0.0379, 0.2848, 0.7569], ["Cl", "2i", 0.1738, 0.7814, 0.8275], ["Cl", "2i", 0.309, 0.935, 0.4057], ["Cl", "2i", 0.3732, 0.4547, 0.3706], ["Cl", "2i", 0.3811, 0.263, 0.0108]], "relaxed_in": "r²SCAN+U+rVV10 (U = 2.5 eV on Fe)", "starting_structure": "a calculated one from the Alexandria database"}, "values": {"sites": {"Au1": {"isomer_shift_mm_per_s": null, "quadrupole_splitting_mm_per_s": -1.27, "Vzz_1e21_V_per_m2": -11.2, "asymmetry": 0.69, "Vzz_axis": "towards a neighbouring Cl", "contact_hyperfine_field_T": null}, "Au2": {"isomer_shift_mm_per_s": null, "quadrupole_splitting_mm_per_s": 1.55, "Vzz_1e21_V_per_m2": 13.5, "asymmetry": 0.73, "Vzz_axis": "at 87° to its shortest bond (to Cl)", "contact_hyperfine_field_T": null}}}, "ground_state": {"method": "r²SCAN+U+rVV10", "program": "dft", "energy_above_hull_meV_per_atom": 84, "magnetic_order": "antiferromagnetic"}, "notes_on_the_results": {"notes": ["The parameters are for atoms at rest. Velocities are for the γ ray of 77.3 keV. They are calculated without the U, on the structure and in the magnetic order that r²SCAN+U+rVV10 gave. The splitting has the sign of eQVzz, for the ground level's tabulated quadrupole moment Q of +547 mb (Stone, IAEA, INDC(NDS)-0833, 2021). A site's number counts its element's sites in the structure's order.", "At Au1 the isomer shift comes out as −2.03 mm/s.", "At Au1 the calculation gives a contact hyperfine field of size 54.3 T.", "At Au2 the isomer shift comes out as −1.56 mm/s.", "At Au2 the calculation gives a contact hyperfine field of size 60.7 T.", "By Löwdin's projections in the DFT code, Au1's d orbitals hold 9.46 electrons, and dxy + dx²−y² − (dxz + dyz)/2 − dz² is +0.23, with z along the axis of Vzz; Au2's d orbitals hold 9.44 electrons, and dxy + dx²−y² − (dxz + dyz)/2 − dz² is −0.31, with z along the axis of Vzz. These counts move charge from anions to cations, so they compare only between sites with like neighbours, and to about 0.03 electron. A positive imbalance makes Vzz more positive, but uneven p orbitals, which aren't counted, often outweigh it.", "The isomer shift is against a source in Pt, from the density at the nucleus by a straight line that is fitted to the measured shifts of 12 sites. It misses those by nearly a fifth of their range, so the shift isn't given as a value.", "The remaining notes are on the crystal's structure and ground state.", "The crystal's relaxation began in space group C2/c with 14 atoms in the primitive cell, and didn't keep that symmetry.", "The electrons with a U may settle in several states, and this is the lowest that a search found in this cell.", "The crystal comes out as a metal with its U, which suits insulators: a U favours moments, and an order of charges or orbitals that would open a gap can be missed."]}, "run_times": {"this_property": ["r²SCAN+rVV10 single point with electric field gradients (28 atoms, 160 k-points, spin-polarised): 90 s on 16 vCPUs (Intel Xeon).", "r²SCAN+rVV10 single point with electric field gradients on a coarser k-mesh as a check (28 atoms, 84 k-points, spin-polarised): 2.2 min on 16 vCPUs (Intel Xeon).", "r²SCAN+rVV10 single point, 4 runs (28 atoms, spin-polarised): from 69 s (18 k-points) to 5.7 min (140 k-points) on 16 vCPUs (Intel Xeon), summing to 16 min.", "Together these used 5.3 vCPU-hours."]}}